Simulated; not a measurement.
{"formula": "SrRhPdSnSb", "space_group": "P4/nmm", "property": "magnetic ground state among collinear orders", "method": {"name": "r²SCAN", "program": "dft", "known_error": "On metals with no moment on V to Ni or in an f shell in our tests, it told rightly whether a magnet has a net moment or is an antiferromagnet in 4 of 7, gave moments to 7 of 18 that have no magnetic order, and made weak magnets' moments several times too large. Its competing phases and elements may have used any of our builds. Put on one zero, their energies agreed within 0.13 meV per atom in nine of ten, but about one magnetic run in fifty ended in another state."}, "notes": ["The moments are spins alone, and a site's is that within a sphere whose radius is about 0.4 of its atom's shortest bond.", "The values with spin–orbit coupling rest on a further run, with no atom moved and the spins started along c. All the others leave it out.", "The magnetic orders were compared without spin–orbit coupling, which is strong on Rh, and can change which is lowest."], "caution": "Some of these results are doubtful; see the notes after them.", "values": {"magnetic_order": "antiferromagnetic", "kind_of_order_is_decided_in_this_method": false, "net_moment_μB_per_formula_unit": 0.0, "site_moments_μB": {"Rh": [0.3, -0.3]}, "with_spin_orbit": {"sizes_of_spin_moments_μB": {"Rh": 0.22}}, "without_it_on_the_same_k_points": {"sizes_of_spin_moments_μB": {"Rh": 0.25}}, "list_of_orders": [{"order": "the ground state's order (spins opposed in all of the Rh–Rh pairs at 11.24 Å)", "energy_meV_per_magnetic_atom": -0.5}, {"order": "parallel spins", "energy_meV_per_magnetic_atom": 0}, {"order": "no moments", "energy_meV_per_magnetic_atom": 6.3}]}, "structure": {"origin_choice": 2, "cell": {"a": 4.483, "c": 11.189}, "sites": [["Sr", "2c", 0.25, 0.25, 0.2449], ["Rh", "2a", 0.75, 0.25, 0], ["Pd", "2c", 0.25, 0.25, 0.6386], ["Sn", "2b", 0.75, 0.25, 0.5], ["Sb", "2c", 0.25, 0.25, 0.8767]], "relaxed_in": "r²SCAN", "starting_structure": "a calculated one from the Open Quantum Materials Database"}, "ground_state": {"method": "r²SCAN", "program": "dft", "energy_above_hull_meV_per_atom": 8}, "notes_on_the_results": {"notes": ["By their coarse meshes of k-points, the list's energies can be several meV off.", "The magnetic order is undecided, since the lowest states are too close to rank with confidence. One of them has a net moment of 0.3 μB per formula unit, and the values are for another. Spins are parallel out to 10.02 Å, and opposed in all of the Rh–Rh pairs at 11.19 Å and in none at 11.43 Å. The spins form alternating (001) layers, 11.2 Å apart. DFT often gives a metal weak moments that the real one lacks, so this one's may not be real.", "This is the lowest state found from ten collinear starts. The list's distances and energies, per Rh, are from rougher runs with fewer k-points, on the structure relaxed from parallel spins. With the two compared states relaxed and with the full k-points, this state lies 0.4 meV per Rh below parallel spins."]}}